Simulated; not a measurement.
{"formula": "LaPd3Ga9", "space_group": "C2/m", "property": "orbital make-up of the electronic states", "method": {"name": "r²SCAN, with Löwdin's projections of the states", "program": "our DFT code", "known_error": "In our tests on 61 crystals, our DFT code and VASP agreed within 0.05 eV on a centre and 1 point on a share nine times in ten, but another choice of orbitals often changes a share by 10 to 60% of itself, and typically moves a centre by 0.1 eV, or by 0.3 for an early metal's d and 0.7 for a metal's p."}, "notes": ["Our DFT code projects the states on free atoms' orbitals, made orthogonal by Löwdin's method, and our own script averages over energy, so counts and shares are approximate.", "A shell's centre is the mean energy of the middle 80% of its filled states, over all its element's atoms, and its marks are the means around their 10% and 90% points. Its count includes its share of the bonds, so a formally empty shell has one too.", "Energies are from the Fermi level, and states are counted down to −12 eV, or −17 for La 5d, Ga 4s and Ga 4p. A shell may have gaps between its marks, so its centre is a mean and needn't be a level. Weight in a distant band can pull a mark far out, and the centre too.", "Densities of states are of both spins, and are converged to about 5%, except beside narrow peaks and in dips. Those at the Fermi level are averaged over about 0.1 eV, so beside a steep edge they take in its tail.", "The rest of the states lies in shells that aren't named, such as most elements' outer s, or in no orbital, as between the atoms. Most metals' empty p shells aren't projected on, so their neighbours' counts and shares take in part of that weight.", "The d shell of La is wide enough to take in part of the neighbours' states, so its weight in the filled states and at the Fermi level can be too high.", "The f shell of La is empty in the free atom, so its count is mixed in from other states, and its weight in the filled states and at the Fermi level depends much on the projection."], "values": {"filled_shells": {"La 5d": {"electrons_per_atom": 2.3, "centre_eV": -2.9, "lower_mark_eV": -7.6, "upper_mark_eV": -0.5}, "La 4f": {"electrons_per_atom": 0.2, "centre_eV": -1.82, "lower_mark_eV": -5.3, "upper_mark_eV": -0.2}, "Pd 4d": {"electrons_per_atom": 9.3, "centre_eV": -3.84, "lower_mark_eV": -5.7, "upper_mark_eV": -2.1}, "Ga 4s": {"electrons_per_atom": 1.1, "centre_eV": -6.5, "lower_mark_eV": -10.3, "upper_mark_eV": -1.4}, "Ga 4p": {"electrons_per_atom": 2.0, "centre_eV": -4.19, "lower_mark_eV": -8.9, "upper_mark_eV": -0.9}}, "states_at_the_fermi_level_per_eV_per_atom": 0.33, "mean_states_per_eV_per_atom_in_ranges_from_the_fermi_level": {"−1.5 to 0 eV": 0.35, "−0.3 to 0 eV": 0.29, "0 to 0.3 eV": 0.34, "0 to 1.5 eV": 0.39}, "shares_at_the_fermi_level_percent": {"Ga 4p": 41, "Ga 4s": 21, "Pd 4d": 18, "La 5d": 13, "La 4f": 3, "the rest": 5}, "states_at_the_fermi_level_per_eV_per_atom_of_its_element": {"La 5d": 0.55, "La 4f": 0.13, "Pd 4d": 0.26, "Ga 4s": 0.1, "Ga 4p": 0.2}}, "structure": {"cell": {"a": 5.516, "b": 12.67, "c": 6.842, "beta": 111.74}, "sites": [["La", "2a", 0, 0, 0], ["Pd", "2d", 0, 0.5, 0.5], ["Pd", "4e", 0.25, 0.25, 0], ["Ga", "2c", 0, 0, 0.5], ["Ga", "8j", 0.1004, 0.391, 0.213], ["Ga", "8j", 0.1803, 0.18, 0.3475]], "relaxed_in": "r²SCAN", "starting_structure": "a calculated one from the Alexandria database"}, "ground_state": {"method": "r²SCAN", "program": "our DFT code", "energy_above_hull_meV_per_atom": 112, "magnetic_order": "none"}, "notes_on_the_results": {"notes": ["Within 1.5 eV of the Fermi level the density of states, per eV and atom and averaged over about 0.1 eV, is highest (0.48) at the upper end of that range. Within 1.5 eV of the Fermi level it is lowest (0.28) at −0.15 eV."]}, "run_times": {"this_property": ["Our DFT code, r²SCAN single point with density of states (13 atoms, 384 k-points, 2,156-point k-mesh for the density of states): 2.8 min on 16 vCPUs (Intel Xeon)."]}}